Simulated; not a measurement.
{"formula": "BaCa2Si3O9", "space_group": "P-1", "property": "surface energy and band edges", "of": {"face": "(0 0 1)", "termination": "O, with 2 O at 0.32 Å beneath it as cut"}, "method": {"name": "r²SCAN on a slab, with HSE06 for the band edges that are marked so", "program": "dft", "known_error": "In our tests on ten faces, ionisation energies were on average 0.4 eV off in HSE06 and 0.8 in r²SCAN, and up to 1.1 and 1.7 too low (MgO), and seven faces' affinities 0.3 and 0.4 eV off on average, and up to 0.9 and 1.2; the surface energy is untested."}, "notes": ["The cut breaks 9.0 Ba–O (2.74 to 2.95 Å) and 4.5 Ca–O (2.43 Å) bonds per nm², for the two new faces together.", "The slab is bare and stoichiometric. A learned potential (PET-OMat) chose its cut and starting positions, from which r²SCAN relaxed it, with its middle held. A reconstruction may have been missed.", "The remaining notes are on the crystal's structure and ground state.", "The gap in r²SCAN is typically 20 to 30% too narrow, by our tests."], "values": {"surface_energy_J_per_m2": 0.42, "ionisation_energy_eV": 5.86, "electron_affinity_eV": 0.36, "ionisation_energy_hse06_eV": 6.63, "electron_affinity_hse06_eV": 0.12, "tensile_surface_stress_averaged_over_directions_N_per_m": 0.8, "outer_atoms_move_out_from_slab_middle_A": {"O": -0.17}}, "structure": {"cell": {"a": 6.693, "b": 6.759, "c": 9.622, "alpha": 88.28, "beta": 69.79, "gamma": 77.73}, "sites": [["Ba", "2i", 0.1691, 0.4515, 0.1514], ["Ca", "2i", 0.2261, 0.9379, 0.8277], ["Ca", "2i", 0.2749, 0.2208, 0.4891], ["Si", "2i", 0.2306, 0.7351, 0.4809], ["Si", "2i", 0.2917, 0.9413, 0.1951], ["Si", "2i", 0.3766, 0.4036, 0.7764], ["O", "2i", 0.0385, 0.6407, 0.5866], ["O", "2i", 0.138, 0.8618, 0.3548], ["O", "2i", 0.1534, 0.0087, 0.0892], ["O", "2i", 0.2275, 0.601, 0.8755], ["O", "2i", 0.2337, 0.2669, 0.7366], ["O", "2i", 0.337, 0.8729, 0.5557], ["O", "2i", 0.4001, 0.1134, 0.2328], ["O", "2i", 0.4252, 0.5454, 0.3722], ["O", "2i", 0.4826, 0.7298, 0.1242]], "relaxed_in": "r²SCAN", "starting_structure": "a measured one from the Crystallography Open Database", "slab": {"atoms": 90, "thickness_A": 27.1, "surface_cell": {"a": 6.69, "b": 6.76, "gamma": 77.7}}}, "ground_state": {"method": "r²SCAN", "program": "dft", "energy_above_hull_meV_per_atom": 0, "magnetic_order": "none"}, "run_times": {"this_property": ["The learned potential PET-OMat, first guess at the structure, which DFT may not use (30 atoms): 13 s on 4 vCPUs (AMD EPYC).", "The learned potential PET-OMat, screening and relaxations of candidate slabs, 3 runs (at most 128 atoms): from 5.0 min (1 face) to 33 min (17 faces) on 16 vCPUs (AMD EPYC), summing to 43 min.", "r²SCAN relaxation in a fixed cell, 6 runs (cell with vacuum): from 32 s (60 atoms, 6 k-points, 7 steps) to 88 s (90 atoms, 6 k-points, 9 steps) on 16 vCPUs (AMD EPYC), summing to 4.8 min.", "r²SCAN single point, 12 runs: from 7 s (30 atoms, 36 k-points) to 30 s (90 atoms, 9 k-points, cell with vacuum) on 16 vCPUs (AMD EPYC), summing to 3.6 min.", "r²SCAN single point with band energies, 3 runs (90 atoms, 9 k-points, cell with vacuum): from 78 s (bands at 17 k-points) to 99 s (bands at 20 k-points) on 16 vCPUs (AMD EPYC), summing to 4.5 min.", "r²SCAN single point with band energies, 2 runs (30 atoms, 18 k-points, bands at 1 k-point): 18 to 19 s each on 4 vCPUs (AMD EPYC).", "HSE06 single point with band energies (30 atoms, 18 k-points, bands at 3 k-points): 29 s on 16 vCPUs (AMD EPYC).", "HSE06 single point, 3 runs (60 atoms, 4 k-points, cell with vacuum): 16 to 30 min each on 16 vCPUs (AMD EPYC), summing to 69 min.", "Together these used 34 vCPU-hours.", "These runs were for 3 cuts of its faces together."]}}